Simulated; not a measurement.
{"formula": "La4Pd3Ga", "space_group": "Pmm2", "property": "plasma frequency and Fermi velocity", "method": {"name": "r²SCAN", "program": "The DFT code and BoltzTraP2 26.3.1", "known_error": "In our tests on 28 metals, its plasma frequencies missed the measured ones by 13% in the median and were mostly too high, most of all in the magnets Fe and FeSn, at 1.7 and 2.6 times the measured."}, "notes": ["BoltzTraP2 interpolated the bands from 441 irreducible k-points. The sums over the Fermi surface are at 300 K, without spin–orbit coupling. The plasma frequency is Drude's, unscreened. All electrons are taken to have one mean free path λ, which isn't calculated. Correlations that make electrons heavier are left out."], "values": {"plasma_frequency_eV": 2.99, "rms_fermi_velocity_1e5_m_per_s": 3.52, "resistivity_times_mean_free_path_1e-16_ohm_m2": 21.1, "lowest_plasma_frequency_eV": 2.07, "highest_plasma_frequency_eV": 3.39, "resistivity_times_mean_free_path_along_best_axis_1e-16_ohm_m2": 16.9, "resistivity_times_mean_free_path_along_worst_axis_1e-16_ohm_m2": 39.9}, "structure": {"cell": {"a": 4.011, "b": 4.617, "c": 11.354}, "sites": [["La", "1a", 0, 0, 0], ["La", "1b", 0, 0.5, 0.2822], ["La", "1c", 0.5, 0, 0.5081], ["La", "1d", 0.5, 0.5, 0.7692], ["Pd", "1a", 0, 0, 0.7223], ["Pd", "1b", 0, 0.5, 0.553], ["Pd", "1c", 0.5, 0, 0.2163], ["Ga", "1d", 0.5, 0.5, 0.0647]], "relaxed_in": "r²SCAN", "starting_structure": "a calculated one from the Alexandria database"}, "ground_state": {"method": "r²SCAN", "program": "dft", "energy_above_hull_meV_per_atom": 26, "magnetic_order": "none"}, "notes_on_the_results": {"notes": ["The plasma frequency is 3.39 eV along a, 3.33 along b and 2.07 along c, with a root mean square of 2.99. On their own k-mesh, these sums have 0.73 states per eV and atom at the Fermi level.", "The resistivity times λ is 16.9 × 10⁻¹⁶ Ω m² along a, 17.3 along b and 39.9 along c, with a harmonic mean of 21.1."]}, "run_times": {"this_property": ["r²SCAN single point with band energies (8 atoms, 210 k-points, bands at 72 k-points): 55 s on 4 vCPUs (AMD EPYC).", "r²SCAN single point with band energies, 4 runs (8 atoms, 210 k-points): from 18 s (bands at 177 k-points) to 39 s (bands at 320 k-points) on 16 vCPUs (AMD EPYC), summing to 2.1 min.", "BoltzTraP2, band interpolation and Boltzmann transport, 3 runs (8 atoms): from 4 s (8 bands, 441 irreducible k-points) to 5 s (8 bands, 177 irreducible k-points) on 4 vCPUs (AMD EPYC), summing to 14 s.", "Together these used 38 vCPU-minutes."]}}